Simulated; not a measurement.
{"formula": "Rb2Ti(IO3)6", "space_group": "R-3", "property": "relaxed structure and formation energy", "method": {"name": "r²SCAN", "program": "our DFT code", "known_error": "On oxides and halides in our tests, it missed measured formation enthalpies by 0.07 eV per atom and volumes by 1% on average. Its competing phases and elements may have used any of our builds. Put on one zero, their energies agreed within 0.13 meV per atom in nine of ten, but about one magnetic run in fifty ended in another state."}, "notes": ["A learned potential took the relaxation's first steps, and DFT finished it. No distortion of lower symmetry was looked for, except any that an order of spins or orbitals brings, so the crystal may be unstable against one.", "The values with spin–orbit coupling rest on a further run, with no atom moved. All the others leave it out. In our tests on six compounds, our DFT code and VASP differed by 0.01 eV per atom on average in the coupling's effect on the formation energy.", "The hull is built from a list of measured and predicted phases of these elements, in the same method. Most of those were relaxed by a learned potential and then loosely by DFT, which in a few left the potential's cell as it was.", "In our tests the cohesive energies of 22 transition metals missed by 0.4 eV per atom on average, and a compound carries its elements' errors in proportion.", "A label such as O1 counts that element's sites, in the structure's order.", "Our list of phases has no other structure of this formula, so none was compared.", "In a wide-gap oxide of Ti, V, Nb, Ta, Mo or W, the gap in r²SCAN is typically 0 to 15% below the measured edge of absorption, by our tests."], "structure": {"cell": {"a": 11.476, "c": 11.471}, "sites": [["Rb", "6c", 0, 0, 0.3316], ["Ti", "3a", 0, 0, 0], ["I", "18f", 0.0194, 0.4035, 0.7761], ["O", "18f", 0.0443, 0.5736, 0.3612], ["O", "18f", 0.0569, 0.1542, 0.1037], ["O", "18f", 0.0634, 0.5408, 0.1235]], "relaxed_in": "r²SCAN", "before_relaxation": {"source": "a measured one from the Crystallography Open Database", "space_group": "R-3", "cell": {"a": 11.376, "c": 11.426}, "sites": [["Rb", "6c", 0, 0, 0.3395], ["Ti", "3a", 0, 0, 0], ["I", "18f", 0.0179, 0.4049, 0.775], ["O", "18f", 0.0492, 0.5708, 0.3598], ["O", "18f", 0.0624, 0.1565, 0.1031], ["O", "18f", 0.0629, 0.5408, 0.1208]]}}, "values": {"formation_energy_eV_per_atom": -0.904, "energy_above_hull_meV_per_atom": 0, "cohesive_energy_eV_per_atom": 3.31, "band_gap_eV": 3.02, "gap_is_direct": false, "least_direct_gap_eV": 3.15, "density_g_per_cm3": 4.83, "volume_Å3_per_atom": 16.15, "magnetic_order": "none", "formation_energy_with_spin_orbit_eV_per_atom": -0.89, "band_gap_with_spin_orbit_eV": 3.01, "least_direct_gap_with_spin_orbit_eV": 3.14, "dimensions_of_bonding": 3, "is_polar": false, "nearest_neighbours_Å": {"I–O": 1.8, "Ti–O": 1.95, "Rb–O": 2.95}, "neighbours": {"Rb": "9 O (3 at 2.95, 3 at 3.04 and 3 at 3.05 Å) [3 more O at 3.62 Å]", "Ti": "6 O at 1.95 Å [TiO₆ octahedron, angles 87 to 93°]", "I": "3 O (1 at 1.80, 1 at 1.81 and 1 at 1.87 Å) [IO₃ trigonal pyramid]", "O1": "1 I at 1.81 Å and 1 Rb at 2.95 Å", "O2": "1 I at 1.87 Å, 1 Ti at 1.95 Å (I–O–Ti 139°) and 1 Rb at 3.04 Å", "O3": "1 I at 1.80 Å and 1 Rb at 3.05 Å"}, "shortest_distances_of_other_pairs_Å": {"Rb–Ti": 3.8, "Rb–Rb": 3.86}, "lowest_mixture_of_other_formulas": [{"formula": "Ti(IO3)4", "space_group": "P-1", "share_of_atoms": 0.63, "formation_energy_eV_per_atom": -0.783, "structure_is_from": "OQMD"}, {"formula": "RbIO3", "space_group": "R3m", "share_of_atoms": 0.37, "formation_energy_eV_per_atom": -1.006, "structure_is_from": "the Materials Project"}], "energy_above_that_mixture_meV_per_atom": -39}, "measured": ["Measured at an unlisted temperature: a = 11.376 Å and c = 11.426 Å (Chang et al., Journal of the American Chemical Society, 2009; COD 4104387). The relaxed volume is 2.2% larger. In the measured cell, the relaxed fractional coordinates put every atom within 0.09 Å of its measured place.", "Measured: volume 15.81 Å³/atom (296 K, diffraction)."], "notes_on_the_results": {"notes": ["Through its 6 O, Ti shares corners with 6 I. Through its 3 O, I shares a corner with 1 Ti. That count leaves out Rb.", "The formation energy is relative to bcc Rb, ω-Ti (lower in r²SCAN than its usual form), solid I₂ and O₂ molecules.", "The relaxed crystal is itself among the listed phases, and the Materials Project or the COD lists a sample in its space group.", "No moments survive from a start with parallel spins.", "The band gap is indirect, from Γ to the zone-boundary point k = (0.5, 0.5, 0). The least direct gap lies at a point near k = (0.33, 0.42, 0.17). Here k is in the reciprocal axes of the conventional cell."]}, "run_times": {"relaxation_and_ground_state": ["Our DFT code, r²SCAN single point, 2 runs (27 atoms, 3×3×3 k-mesh): 9 s and 17 s (spin-polarised) on 4 vCPUs (AMD EPYC).", "Our DFT code, r²SCAN single point (27 atoms, 100 k-points): 7 s on 16 vCPUs (AMD EPYC).", "Our DFT code, r²SCAN relaxation (27 atoms, 3×3×3 k-mesh, 7 steps): 12 s on 16 vCPUs (AMD EPYC).", "Our DFT code, r²SCAN single point with band energies, 2 runs (27 atoms, 3×3×3 k-mesh): 10 s (bands at 27 k-points) and 10 s (bands at 25 k-points) on 16 vCPUs (AMD EPYC).", "Our DFT code, r²SCAN+SOC single point with band energies (27 atoms, 3×3×3 k-mesh, bands at 11 k-points): 17 s on 16 vCPUs (AMD EPYC).", "Together these used 17 vCPU-minutes."]}}